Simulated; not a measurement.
{"formula": "SrPdPt2Ga4", "space_group": "R-3m", "property": "relaxed structure and formation energy", "method": {"name": "r²SCAN", "program": "our DFT code", "known_error": "On alloys and other crystals with few anions or none in our tests, it missed measured formation enthalpies by 0.05 eV per atom and volumes by 1.5% on average. Its competing phases and elements may have used any of our builds. Put on one zero, their energies agreed within 0.13 meV per atom in nine of ten, but about one magnetic run in fifty ended in another state."}, "notes": ["A learned potential took the relaxation's first steps, and DFT finished it. No distortion of lower symmetry was looked for, except any that an order of spins or orbitals brings, so the crystal may be unstable against one.", "The values with spin–orbit coupling rest on a further run, with no atom moved. All the others leave it out. In our tests on six compounds, our DFT code and VASP differed by 0.01 eV per atom on average in the coupling's effect on the formation energy.", "The hull is built from a list of measured and predicted phases of these elements, in the same method. Most of those were relaxed by a learned potential and then loosely by DFT, which in a few left the potential's cell as it was.", "In our tests the cohesive energies of 22 transition metals missed by 0.4 eV per atom on average, and a compound carries its elements' errors in proportion.", "The states at the Fermi level are averaged over about 0.1 eV.", "A label such as Ga1 counts that element's sites, in the structure's order.", "The formation energy is relative to fcc Sr (ferromagnetic in r²SCAN, unlike the real metal; the moments lower that metal by about 8 meV per Sr atom), fcc Pd (ferromagnetic in r²SCAN, unlike the real metal; the moments lower that metal by about 10 meV per Pd atom), fcc Pt and α-Ga.", "Our list of phases has no other structure of this formula, so none was compared."], "values": {"formation_energy_eV_per_atom": -0.696, "energy_above_hull_meV_per_atom": 105, "cohesive_energy_eV_per_atom": 4.27, "band_gap_eV": 0.0, "states_at_fermi_level_per_eV_per_atom": 0.28, "unenhanced_sommerfeld_coefficient_mJ_per_K2_per_mol_of_atoms": 0.67, "density_g_per_cm3": 9.63, "volume_Å3_per_atom": 18.61, "magnetic_order": "none", "formation_energy_with_spin_orbit_eV_per_atom": -0.679, "band_gap_with_spin_orbit_eV": 0.0, "states_at_fermi_level_with_spin_orbit_per_eV_per_atom": 0.29, "dimensions_of_bonding": 3, "is_polar": false, "nearest_neighbours_Å": {"Pt–Ga": 2.61, "Pd–Ga": 2.65, "Sr–Ga": 3.2}, "neighbours": {"Sr": "6 Ga at 3.20 Å [octahedron, angles 84 to 96°]", "Pd": "8 Ga at 2.65 Å and 6 Pt at 3.05 Å", "Pt": "7 Ga (3 at 2.61, 3 at 2.62 and 1 at 2.74 Å) and 3 Pd at 3.05 Å", "Ga1": "4 Pt (3 at 2.61 and 1 at 2.74 Å), 3 Pd at 2.65 Å and 3 Ga at 2.99 Å", "Ga2": "3 Pt at 2.62 Å, 1 Pd at 2.65 Å, 3 Ga at 2.99 Å and 3 Sr at 3.20 Å"}, "shortest_distances_of_other_pairs_Å": {"Sr–Pt": 3.81}, "lowest_mixture_of_other_formulas": [{"formula": "SrPt3Ga5", "space_group": "Pnma", "share_of_atoms": 0.375, "formation_energy_eV_per_atom": -0.788, "structure_is_by_analogy": true}, {"formula": "PdGa", "space_group": "P2_13", "share_of_atoms": 0.208, "formation_energy_eV_per_atom": -0.656, "structure_is_from": "the Materials Project"}, {"formula": "Sr2Pt3Ga5", "space_group": "Ibam", "share_of_atoms": 0.208, "formation_energy_eV_per_atom": -0.857, "structure_is_from": "Alexandria"}, {"formula": "Sr2PdPt3Ga4", "space_group": "P-4m2", "share_of_atoms": 0.208, "formation_energy_eV_per_atom": -0.914, "structure_is_from": "Alexandria"}], "energy_above_that_mixture_meV_per_atom": 105}, "structure": {"cell": {"a": 4.284, "c": 28.109}, "sites": [["Sr", "3a", 0, 0, 0], ["Pd", "3b", 0, 0, 0.5], ["Pt", "6c", 0, 0, 0.2301], ["Ga", "6c", 0, 0, 0.1325], ["Ga", "6c", 0, 0, 0.4058]], "relaxed_in": "r²SCAN", "before_relaxation": {"source": "a calculated one from the Alexandria database", "space_group": "R-3m", "cell": {"a": 4.325, "c": 28.117}, "sites": [["Sr", "3a", 0, 0, 0], ["Pd", "3b", 0, 0, 0.5], ["Pt", "6c", 0, 0, 0.2318], ["Ga", "6c", 0, 0, 0.1326], ["Ga", "6c", 0, 0, 0.4046]]}}, "notes_on_the_results": {"notes": ["No lower state came from starting with parallel spins."]}, "run_times": {"relaxation_and_ground_state": ["The learned potential PET-MAD, first guess at the structure, which DFT may not use (8 atoms): 11 s on 4 vCPUs (AMD EPYC).", "Our DFT code, r²SCAN single point, 5 runs (8 atoms): from 11 s (81 k-points, spin-polarised) to 26 s (722 k-points) on 4 vCPUs (Intel Xeon), summing to 94 s.", "Our DFT code, r²SCAN relaxation (8 atoms, 338 k-points, 5 steps): 11 s on 16 vCPUs (Intel Xeon).", "Our DFT code, r²SCAN single point with band energies (8 atoms, 392 k-points, bands at 156 k-points): 12 s on 16 vCPUs (Intel Xeon).", "Our DFT code, r²SCAN single point with density of states (8 atoms, 121 k-points, 968-point k-mesh for the density of states): 29 s on 4 vCPUs (Intel Xeon).", "Our DFT code, r²SCAN+SOC single point with density of states (8 atoms, 121 k-points, 968-point k-mesh for the density of states): 21 s on 16 vCPUs (Intel Xeon).", "Together these used 21 vCPU-minutes."]}}